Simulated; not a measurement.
{"formula": "(NH4)2ReBr6", "space_group": "Fm-3m", "property": "band gap and magnetic moments under pressure", "method": {"name": "r²SCAN+rVV10, from cells of slightly less and more volume with the shape and atoms relaxed, at 0 K", "program": "dft", "known_error": "In our tests of r²SCAN on nine mostly stiff crystals without moments, the gap's dE/d ln V was on average 1.0 eV from the measured one and its dE/dP 7 meV per GPa, though a soft crystal's error per GPa can be many times that, and those tests say nothing of a magnet's slopes."}, "notes": ["Its molecules, chains or layers are only weakly bound to one another, so the modulus, and any slope per GPa, is rough.", "The slopes leave out spin–orbit coupling, which can change them.", "The remaining notes are on the crystal's structure and ground state.", "Without a U, the gap in r²SCAN+rVV10 of a compound with moments on an open d shell can be several times too narrow.", "The magnetic orders were compared without spin–orbit coupling, which is strong on Re, and can change which is lowest.", "r²SCAN+rVV10 can choose the wrong magnetic order, or give one to a crystal that really has none."], "caution": "Some of these results are doubtful; see the notes after them.", "values": {"gap_slope_with_pressure_meV_per_GPa": -96.7, "gap_slope_with_log_volume_eV": 2.01, "least_direct_gap_slope_with_log_volume_eV": 1.63, "log_moment_slope_with_log_volume": 0.12, "hydrostatic_bulk_modulus_GPa": 20.8}, "structure": {"cell": {"a": 10.329}, "sites": [["N", "8c", 0.25, 0.25, 0.25], ["H", "32f", 0.3074, 0.3074, 0.3074], ["Re", "4a", 0, 0, 0], ["Br", "24e", 0.2434, 0, 0]], "relaxed_in": "r²SCAN+rVV10", "starting_structure": "a measured one from the Crystallography Open Database"}, "ground_state": {"method": "r²SCAN+rVV10", "program": "dft", "energy_above_hull_meV_per_atom": 0, "band_gap_eV": 1.54, "band_gap_with_spin_orbit_eV": 1.52, "magnetic_order": "antiferromagnetic"}, "notes_on_the_results": {"notes": ["With 2% less and more volume (steps of 0.02 in ln V), and the shape and atoms relaxed, in the same magnetic order, the pressure changes by +0.45 and −0.38 GPa, which is a bulk modulus of 20.8 GPa.", "The r²SCAN+rVV10 gap changes by −42 meV when squeezed and by +39 meV when stretched, so dE/d ln V is 2.01 eV and dE/dP is −96.7 meV per GPa.", "The least direct gap changes by −34 meV when squeezed and by +31 meV when stretched, so its dE/d ln V is 1.63 eV and its dE/dP is −78.2 meV per GPa.", "The integral of the spin density's size, which is 0.19 μB per atom, changes by −0.26% when squeezed and by +0.24% when stretched, so d ln m/d ln V is 0.12.", "A small strain leads to a lower energy, so the structure may be unstable, and these results are for it with its symmetry kept.", "The remaining notes are on the crystal's structure and ground state.", "In its magnetic order, a distortion strains the crystal by up to 0.2%, which is averaged out in the structure that is given."]}, "run_times": {"this_property": ["r²SCAN+rVV10 relaxation in a fixed cell, 7 runs (34 atoms, 72 k-points, spin-polarised): from 10 s (1 step) to 24 s (2 steps) on 16 vCPUs (AMD EPYC), summing to 1.9 min.", "r²SCAN+rVV10 single point with band energies, 3 runs (34 atoms, 72 k-points, bands at 21 k-points, spin-polarised): 11 to 20 s each on 16 vCPUs (AMD EPYC), summing to 46 s.", "Together these used 43 vCPU-minutes."]}}